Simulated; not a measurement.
{"formula": "KRuCl4", "space_group": "P-1", "property": "Mössbauer parameters", "of": {"nucleus": "99Ru"}, "method": {"name": "r²SCAN+rVV10", "program": "dft", "known_error": "In our tests its isomer shifts missed 11 measured ones by 0.06 mm/s on average, of a range of 1.9."}, "notes": ["The parameters are for atoms at rest. Velocities are for the γ ray of 89.4 keV. The coupling is eQVzz, for the excited level's tabulated quadrupole moment Q of +231 mb (Stone, IAEA, INDC(NDS)-0833, 2021).", "The hyperfine field rests on the calculated magnetic order, leaves out its orbital and dipolar parts, which can be as large, and isn't given as a value. In our tests on two oxides, with parallel spins, it was 0.9 and 2.9 times the measured one.", "The isomer shift is against Ru metal, from the density at the nucleus by a straight line that is fitted to the measured shifts of 11 sites. Four of those are complex ions, which we calculated in salts of our own choice. We haven't compared this nucleus's calculated couplings with measured ones.", "The gradients are those of the magnetic state, whose order, uneven filling of the orbitals or slight distortion can give a site a gradient or an asymmetry that the structure's symmetry forbids.", "The gradient at Ru depends on how its open d shell is filled, which spin–orbit coupling, left out here, can change. In our tests on four salts of Fe with nearly degenerate d orbitals, the splittings were mostly 1.6 to 3 times too large.", "The remaining notes are on the crystal's structure and ground state.", "Without a U, the gap in r²SCAN+rVV10 of a compound with moments on an open d shell can be several times too narrow.", "r²SCAN+rVV10 can choose the wrong magnetic order, or give one to a crystal that really has none."], "caution": "The crystal's structure or ground state is in some doubt; see the notes after the results.", "values": {"sites": {"Ru": {"isomer_shift_mm_per_s": -0.62, "quadrupole_coupling_mm_per_s": -1.39, "Vzz_1e21_V_per_m2": -17.9, "asymmetry": 0.07, "Vzz_axis": "towards a neighbouring Cl", "contact_hyperfine_field_T": null}}}, "structure": {"cell": {"a": 6.073, "b": 6.848, "c": 7.935, "alpha": 101.02, "beta": 102.82, "gamma": 108.79}, "sites": [["K", "2i", 0.234, 0.1352, 0.3628], ["Ru", "2i", 0.3181, 0.5983, 0.1076], ["Cl", "2i", 0.0145, 0.7422, 0.017], ["Cl", "2i", 0.2354, 0.6061, 0.3831], ["Cl", "2i", 0.3725, 0.0603, 0.7605], ["Cl", "2i", 0.399, 0.5679, 0.8274]], "relaxed_in": "r²SCAN+rVV10", "starting_structure": "a calculated one from the Alexandria database"}, "ground_state": {"method": "r²SCAN+rVV10", "program": "dft", "energy_above_hull_meV_per_atom": 19, "magnetic_order": "antiferromagnetic"}, "notes_on_the_results": {"notes": ["At Ru the calculation gives a contact hyperfine field of size 18.6 T.", "By Löwdin's projections, Ru's d orbitals hold 6.82 electrons, and dxy + dx²−y² − (dxz + dyz)/2 − dz² is −0.61, with z along the axis of Vzz. These counts move charge from anions to cations, so they compare only between sites with like neighbours, and to about 0.03 electron. A positive imbalance makes Vzz more positive, but uneven p orbitals, which aren't counted, often outweigh it.", "The remaining notes are on the crystal's structure and ground state.", "The crystal's relaxation began in space group C2/c with 12 atoms in the primitive cell, and didn't keep that symmetry.", "The ground state leaves out spin–orbit coupling, which is strong on Ru, and can change or remove the moments, and with them the order and any gap."]}, "run_times": {"this_property": ["r²SCAN+rVV10 single point with electric field gradients (24 atoms, 72 k-points, spin-polarised): 6.1 min on 4 vCPUs (Intel Xeon).", "r²SCAN+rVV10 single point (24 atoms, 72 k-points, spin-polarised): 6.6 min on 4 vCPUs (Intel Xeon).", "Together these used 51 vCPU-minutes."]}}